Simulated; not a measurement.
{"formula": "MnSnO3", "space_group": "R-3c", "property": "effective masses", "method": {"name": "r²SCAN+U without spin–orbit coupling or phonons, as the bare bands' conductivity masses, averaged over each edge's carriers at 300 K", "program": "The DFT code and BoltzTraP2 26.3.1"}, "notes": ["A carrier's mass is the harmonic mean over directions.", "The distance to the next band is the least at one k-point, among the states within 0.1 eV of the edge.", "The moments are held in their order, which a real crystal may have lost at 300 K. Another order, even of nearly the same energy, can halve or double a heavy mass.", "Values are capped at 50 mₑ. A heavier mass is only rough, and the interpolation's noise can make it far too light.", "These masses can depend strongly on the U, and with the same U two codes differed by a quarter in one of our tests. Real carriers in such a crystal may hop as small polarons, which are left out.", "The remaining notes are on the crystal's structure and ground state.", "In our tests on oxides of divalent Mn or Ni, the gap in r²SCAN with a U was mostly too narrow, by up to 1.8 eV.", "r²SCAN+U can choose the wrong magnetic order, or give one to a crystal that really has none."], "caution": "Some of these results are doubtful; see the notes after them.", "structure": {"cell": {"a": 5.443, "c": 13.819}, "sites": [["Mn", "6a", 0, 0, 0.25], ["Sn", "6b", 0, 0, 0], ["O", "18e", 0.3757, 0, 0.25]], "relaxed_in": "r²SCAN+U (U = 1.7 eV on Mn)", "starting_structure": "a calculated one from the Open Quantum Materials Database"}, "values": {"electron_mass_mₑ": 0.28, "electron_masses_by_direction_mₑ": {"in the ab plane": 0.28, "along c": 0.27}, "electron_density_of_states_mass_mₑ": 0.27, "effective_density_of_conduction_states_at_300_K_per_cm3": 3.5e+18, "distance_to_the_next_conduction_band_of_its_spin_eV": 2.52, "hole_mass_mₑ": 3.1, "hole_masses_by_direction_mₑ": {"in the ab plane": 2.0, "along c": "over 50"}, "hole_density_of_states_mass_mₑ": 6.7, "effective_density_of_valence_states_at_300_K_per_cm3": 4.3e+20, "distance_to_the_next_valence_band_of_its_spin_eV": 0.0}, "ground_state": {"method": "r²SCAN+U", "program": "dft", "energy_above_hull_meV_per_atom": 51, "magnetic_order": "antiferromagnetic"}, "notes_on_the_results": {"notes": ["Holes: 2.05 mₑ in the ab plane and 940 along c, with a harmonic mean of 3.06. Their density-of-states mass, with all bands and valleys, is 6.68 mₑ. Two bands of one spin meet at the edge, to within 5 meV.", "The magnetic cell is twice as large as the crystal's primitive cell. That folds the bands, so the next band can be the same one, brought from another wavevector.", "The remaining notes are on the crystal's structure and ground state.", "Another structure of this formula, a measured one (COD 1004021) in space group R-3, lies 49 meV per atom below the crystal."], "on_the_method": {"known_error": "We have no test on magnets or on bands as narrow as its holes', whose masses depend strongly on the functional and the U, and whose real carriers often hop as small polarons."}}, "run_times": {"this_property": ["r²SCAN+U single point with band energies, 6 runs (20 atoms, 200 k-points, spin-polarised): from 13 s (bands at 46 k-points) to 88 s (bands at 320 k-points) on 16 vCPUs, summing to 3.6 min.", "BoltzTraP2, band interpolation and Boltzmann transport (20 atoms, 10 bands, 358 irreducible k-points): 22 s on 4 vCPUs (AMD EPYC).", "Together these used 59 vCPU-minutes."]}}